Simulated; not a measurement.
{"formula": "Ti3Hg", "space_group": "Pm-3m", "property": "surface energy and work function", "of": {"face": "(1 1 0)", "terminations": ["TiHg, with 2 Ti at 1.47 Å beneath it as cut", "2 Ti, with TiHg at 1.47 Å beneath it as cut"]}, "method": {"name": "r²SCAN on a slab", "program": "dft", "known_error": "In our r²SCAN tests on four faces of Fe and Ni, work functions were 0.25 to 1.0 eV too low, and Fe's mean surface energy matched measurement; other magnets' are untested."}, "notes": ["The slab was started in the crystal's magnetic order, and no other was tried at the face.", "The surface stress is rough: in our test on one face of a metal, it went from 0.8 to 1.9 N/m with the mesh and the thickness.", "The moments are sizes, for each element's outermost atoms, however deep those lie. Each is within a sphere whose radius is about 0.4 of its atom's shortest bond, so a change in that bond at the face changes the value by that alone.", "The cut breaks 24.5 Ti–Hg (2.94 Å) and 24.5 Ti–Ti (2.94 Å) bonds per nm², for the two new faces together.", "The slab's two sides differ, so its energy and stress are their means, and any pair of numbers is in the order of the terminations.", "The slab is bare and stoichiometric. A learned potential (PET-OMat) chose its cut and starting positions, from which r²SCAN relaxed it, with its middle held. A reconstruction may have been missed, and no other thickness was tried.", "The values leave out spin–orbit coupling.", "The remaining notes are on the crystal's structure and ground state.", "A real form can lie above another if it is made at high pressure or temperature. DFT can also misrank two forms, as r²SCAN puts rutile above anatase, and hcp Co above bcc.", "r²SCAN can give a metal moments that are too large, or that the real one lacks, and can choose the wrong order."], "caution": "The crystal's structure or ground state is in some doubt; see the notes after the results.", "structure": {"cell": {"a": 4.16}, "sites": [["Ti", "3c", 0, 0.5, 0.5], ["Hg", "1a", 0, 0, 0]], "relaxed_in": "r²SCAN", "starting_structure": "a calculated one from the Materials Project", "slab": {"atoms": 16, "thickness_A": 11.8, "surface_cell": {"a": 4.16, "b": 5.88, "gamma": 90.0}}}, "values": {"mean_surface_energy_J_per_m2": 1.99, "work_function_eV": [3.85, 3.48], "mean_tensile_surface_stress_averaged_over_directions_N_per_m": 1.3, "outer_atoms_move_out_from_slab_middle_A": [{"Ti": -0.07, "Hg": -0.05}, {"Ti": -0.14}], "moment_within_spheres_of_topmost_atoms_μB": [{"Ti": 1.17}, {"Ti": 1.24}], "their_moment_within_spheres_in_the_crystal_μB": [{"Ti": 1.13}, {"Ti": 1.13}]}, "ground_state": {"method": "r²SCAN", "program": "dft", "energy_above_hull_meV_per_atom": 35, "magnetic_order": "ferromagnetic"}, "notes_on_the_results": {"notes": ["Another cut of this face gives 2.07 J/m².", "The remaining notes are on the crystal's structure and ground state.", "The crystal lies 35 meV per atom above another structure of this formula, a measured one (COD 1523041) in space group Pm-3n."]}, "run_times": {"this_property": ["The learned potential PET-OMat, first guess at the structure, which DFT may not use (4 atoms): 8 s on 4 vCPUs (Intel Xeon).", "The learned potential PET-OMat, screening and relaxations of candidate slabs, 3 runs (at most 96 atoms): from 24 s (1 face) to 98 s (8 faces) on 16 vCPUs (AMD EPYC), summing to 2.7 min.", "r²SCAN relaxation in a fixed cell, 4 runs (spin-polarised, cell with vacuum): from 17 s (20 atoms, 49 k-points, 4 steps) to 68 s (32 atoms, 35 k-points, 7 steps) on 16 vCPUs (AMD EPYC), summing to 2.5 min.", "r²SCAN single point, 5 runs (spin-polarised): from 25 s (12 atoms, 169 k-points, cell with vacuum) to 2.2 min (32 atoms, 70 k-points, cell with vacuum) on 16 vCPUs, summing to 4.7 min.", "r²SCAN single point, 3 runs (4 atoms, spin-polarised): from 23 s (2,704 k-points) to 1.7 min (2,990 k-points) on 4 vCPUs (Intel Xeon), summing to 3.2 min.", "Together these used 2.9 vCPU-hours.", "These runs were for 4 cuts of its faces together."]}}